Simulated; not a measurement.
{"formula": "ScNi", "space_group": "Pm-3m", "property": "relaxed structure and ground state", "method": {"name": "LDA", "program": "dft", "in_general": "The crystal is relaxed with density functional theory in a plane-wave PAW code, using LDA, the local density approximation, with spin. DFT starts from a learned potential's guess (PET-MAD or PET-OMat) where that lies near the starting structure, and from the starting structure too where the guess goes far. A few collinear magnetic orders are tried wherever a moment survives, and the relaxation keeps the starting symmetry unless such an order lowers it. All this is at 0 K, for perfectly ordered crystals, without zero-point energy, spin–orbit coupling, a Hubbard U or long-range dispersion forces.", "caveats": ["Its PAW files were made for PBE, and in tests two programs' LDA formation energies typically differed by 0.01 eV per atom, and by 0.02 in oxides."]}, "structure": {"cell": {"a": 3.082}, "sites": [["Sc", "1a", 0, 0, 0], ["Ni", "1b", 0.5, 0.5, 0.5]], "relaxed_in": "LDA", "starting_structure": "a measured one from the Crystallography Open Database", "before_relaxation": {"space_group": "Pm-3m", "cell": {"a": 3.171}, "sites": [["Sc", "1a", 0, 0, 0], ["Ni", "1b", 0.5, 0.5, 0.5]]}}, "values": {"volume_Å3_per_atom": 14.64, "density_g_per_cm3": 5.88, "formation_energy_eV_per_atom": -0.53, "band_gap_eV": 0.0, "magnetic_order": "none"}, "measured": ["Measured at an unlisted temperature: a = 3.171 Å (Transactions of the Metallurgical Society of AIME 224, 1082, 1962; COD 1523178). The relaxed volume is 8.2% smaller."], "notes_on_the_results": {"notes": ["Relaxed ScNi: space group Pm-3m, 2 atoms in the primitive cell, 14.64 Å³ per atom, 5.88 g/cm³", "Neighbours: Sc has 8 Ni at 2.67 Å and 6 Sc at 3.08 Å. Ni has 8 Sc at 2.67 Å and 6 Ni at 3.08 Å.", "Formation energy: −0.530 eV per atom, from hcp Sc (space group P6_3/mmc) and ferromagnetic fcc Ni (space group Fm-3m).", "Magnetism: no moments. No lower state came from starting with parallel or opposed spins.", "Band gap (LDA): none, so it is a metal. The density of states at the Fermi level, averaged over about 0.1 eV, is 0.64 per eV per atom."]}, "run_times": {"this_calculation": ["LDA single point, 8 runs: from 1 s (2 atoms, 2,048 k-points, light settings) to 12 s (4 atoms, 1,024 k-points, spin-polarised, light settings) on 4 vCPUs (Intel Xeon), summing to 33 s.", "LDA relaxation, 2 runs (2 atoms, 4 steps): 6 s (3,456 k-points) and 10 s (6,750 k-points) on 4 vCPUs (Intel Xeon).", "LDA single point with band energies (2 atoms, 1,458 k-points, bands at 231 k-points): 2 s on 4 vCPUs (Intel Xeon).", "Together these used 3.4 vCPU-minutes."]}}